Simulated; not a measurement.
{"formula": "Hf3ZrO8", "space_group": "I-42m", "property": "barrier to an ion's migration", "of": {"ion": "O", "charge": -2, "mechanism": "vacancy", "path": "the easiest"}, "method": {"name": "a search for hops in the learned potential PET-MAD, which gave no path to be calculated in r²SCAN", "program": "UPET 0.3.1 and ASE 3.30", "known_error": "For doubly charged ions in crystals without moments we have compared only four barriers with measurements, which plain r²SCAN missed by 0.1 to 0.3 eV, three of them too low."}, "notes": ["Within one search, any second potential only recalculates the energies, with no atom moved, and its figures aren't given here.", "The values leave out spin–orbit coupling.", "The remaining notes are on the crystal's structure and ground state.", "The gap in r²SCAN is typically 20 to 30% too narrow, by our tests."], "caution": "Some of these results are doubtful; see the notes after them.", "values": {"barrier_eV": null}, "structure": {"cell": {"a": 5.067, "c": 10.419}, "sites": [["Hf", "2a", 0, 0, 0], ["Hf", "4d", 0, 0.5, 0.25], ["Zr", "2b", 0, 0, 0.5], ["O", "8i", 0.2487, 0.2487, 0.0985], ["O", "8i", 0.2498, 0.2498, 0.3478]], "relaxed_in": "r²SCAN", "starting_structure": "an ordered model of a disordered alloy, made by putting other elements into a structure from the Materials Project or the Crystallography Open Database and relaxing it with the learned potential PET-OMat"}, "ground_state": {"method": "r²SCAN", "program": "dft", "energy_above_hull_meV_per_atom": 43, "magnetic_order": "none"}, "notes_on_the_results": {"notes": ["No barrier is given, since in the learned potential PET-MAD the atoms round the vacancy rearrange too far for it to be followed from site to site, which can be a sign that the crystal itself is unstable. That rests on structures that the potential relaxed and DFT didn't."]}, "run_times": {"this_property": ["The learned potential PET-MAD, relaxations and nudged elastic bands for a vacancy's hops, unfinished (95 atoms): 23 min on 16 vCPUs (Intel Xeon)."]}}